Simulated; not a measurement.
{"formula": "TlMgPO4·6H2O", "space_group": "Pmn2_1", "property": "band gap under pressure", "method": {"name": "r²SCAN+rVV10, from cells of slightly less and more volume with the shape and atoms relaxed, at 0 K", "program": "dft", "known_error": "In our tests of r²SCAN on nine mostly stiff crystals without moments, the gap's dE/d ln V was on average 1.0 eV from the measured one and its dE/dP 7 meV per GPa, though a soft crystal's error per GPa can be many times that."}, "notes": ["Its molecules, chains or layers are only weakly bound to one another, so the modulus, and any slope per GPa, is rough.", "The slopes leave out spin–orbit coupling, which can change them.", "The remaining notes are on the crystal's structure and ground state.", "The gap in r²SCAN+rVV10 is typically 20 to 30% too narrow, by our tests.", "With spin–orbit coupling a gap in r²SCAN+rVV10 is usually too narrow, so it needn't be nearer the real one than the gap without."], "caution": "Some of these results are doubtful; see the notes after them.", "values": {"gap_slope_with_pressure_meV_per_GPa": null, "gap_slope_with_log_volume_eV": null, "least_direct_gap_slope_with_log_volume_eV": -5.81, "hydrostatic_bulk_modulus_GPa": 50.6}, "structure": {"cell": {"a": 6.764, "b": 6.088, "c": 11.146}, "sites": [["Tl", "2a", 0, 0.1332, 0.0083], ["Mg", "2a", 0, 0.1143, 0.3539], ["H", "2a", 0, 0.6634, 0.3849], ["H", "2a", 0, 0.7681, 0.5161], ["H", "4b", 0.1184, 0.4936, 0.2344], ["H", "4b", 0.1748, 0.6834, 0.9226], ["H", "4b", 0.1758, 0.8903, 0.706], ["H", "4b", 0.2052, 0.2906, 0.5444], ["H", "4b", 0.2474, 0.1379, 0.7208], ["P", "2a", 0, 0.5111, 0.7211], ["O", "2a", 0, 0.4304, 0.2755], ["O", "2a", 0, 0.5401, 0.8579], ["O", "2a", 0, 0.7398, 0.6596], ["O", "2a", 0, 0.8026, 0.4286], ["O", "4b", 0.1872, 0.3868, 0.6805], ["O", "4b", 0.2103, 0.0168, 0.2322], ["O", "4b", 0.2279, 0.2202, 0.4649]], "relaxed_in": "r²SCAN+rVV10", "starting_structure": "a calculated one from the Materials Project"}, "ground_state": {"method": "r²SCAN+rVV10", "program": "dft", "energy_above_hull_meV_per_atom": 0, "band_gap_eV": 5.05, "band_gap_with_spin_orbit_eV": 4.66, "magnetic_order": "none"}, "notes_on_the_results": {"notes": ["With 2% less and more volume (steps of 0.02 in ln V), and the shape and atoms relaxed, the pressure changes by +1.04 and −0.98 GPa, which is a bulk modulus of 50.6 GPa. Each 1% of volume changes a by 0.53%, b by 0.21% and c by 0.26%.", "The r²SCAN+rVV10 gap changes by +86 meV when squeezed and by −99 meV when stretched. Those make no single slope. The squeezed side alone gives a dE/d ln V of −4.28 eV and the stretched side −4.94, and neither counts as a result.", "The least direct gap changes by +112 meV when squeezed and by −120 meV when stretched, so its dE/d ln V is −5.81 eV and its dE/dP is 114.9 meV per GPa.", "Its elastic constants didn't settle whether the structure is mechanically stable, and these results are for it with its symmetry kept."]}, "run_times": {"this_property": ["r²SCAN+rVV10 relaxation in a fixed cell, 8 runs (50 atoms, 90 k-points): from 20 s (1 step) to 83 s (7 steps) on 16 vCPUs, summing to 6.5 min.", "r²SCAN+rVV10 single point with band energies, 3 runs (50 atoms, 24 k-points, bands at 30 k-points): 17 to 19 s each on 16 vCPUs (AMD EPYC), summing to 55 s.", "Together these used 2.0 vCPU-hours."]}}